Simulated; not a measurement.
{"formula": "YZn12", "space_group": "I4/mmm", "property": "orbital make-up of the electronic states", "method": {"name": "r²SCAN, with Löwdin's projections of the states", "program": "our DFT code", "known_error": "In our tests on 61 crystals, our DFT code and VASP agreed within 0.05 eV on a centre and 1 point on a share nine times in ten, but another choice of orbitals often changes a share by 10 to 60% of itself, and typically moves a centre by 0.1 eV, or by 0.3 for an early metal's d and 0.7 for a metal's p."}, "notes": ["Our DFT code projects the states on free atoms' orbitals, made orthogonal by Löwdin's method, and our own script averages over energy, so counts and shares are approximate.", "A shell's centre is the mean energy of the middle 80% of its filled states, over all its element's atoms, and its marks are the means around their 10% and 90% points. Its count includes its share of the bonds, so a formally empty shell has one too.", "In our tests against measurement (in arXiv:1505.05245 and arXiv:2007.11150), r²SCAN put the d states of Zn and Cd 1.6 to 3.2 eV too high.", "Energies are from the Fermi level, and states are counted down to −17 eV. A shell may have gaps between its marks, so its centre is a mean and needn't be a level. Weight in a distant band can pull a mark far out, and the centre too.", "Densities of states are of both spins, and are converged to about 5%, except beside narrow peaks and in dips. Those at the Fermi level are averaged over about 0.1 eV, so beside a steep edge they take in its tail.", "The d shell of Y is wide enough to take in part of the neighbours' states, so its weight in the filled states and at the Fermi level can be too high."], "caution": "Some of these results are doubtful; see the notes after them.", "values": {"filled_shells": {"Y 4d": {"electrons_per_atom": 3.2, "centre_eV": -2.2, "lower_mark_eV": -6.9, "upper_mark_eV": -0.5}, "Zn 3d": {"electrons_per_atom": 10.0, "centre_eV": -7.85, "lower_mark_eV": -8.6, "upper_mark_eV": -7.3}}, "states_at_the_fermi_level_per_eV_per_atom": 0.18, "mean_states_per_eV_per_atom_in_ranges_from_the_fermi_level": {"−1.5 to 0 eV": 0.31, "−0.3 to 0 eV": 0.2, "0 to 0.3 eV": 0.19, "0 to 1.5 eV": 0.21}, "shares_at_the_fermi_level_percent": {"Y 4d": 22, "Zn 3d": 3, "the rest": 75}, "states_at_the_fermi_level_per_eV_per_atom_of_its_element": {"Y 4d": 0.52, "Zn 3d": 0.005}}, "structure": {"cell": {"a": 8.769, "c": 5.099}, "sites": [["Y", "2a", 0, 0, 0], ["Zn", "8f", 0.25, 0.25, 0.25], ["Zn", "8i", 0.3546, 0, 0], ["Zn", "8j", 0.2821, 0.5, 0]], "relaxed_in": "r²SCAN", "starting_structure": "a measured one from the Crystallography Open Database"}, "ground_state": {"method": "r²SCAN", "program": "our DFT code", "energy_above_hull_meV_per_atom": 0, "magnetic_order": "none"}, "notes_on_the_results": {"notes": ["Within 1.5 eV of the Fermi level the density of states, per eV and atom and averaged over about 0.1 eV, is highest (0.40) at −0.75 eV. Within 1.5 eV of the Fermi level it is lowest (0.18) at +0.90 eV.", "The rest of the states lies in shells that aren't named, such as most elements' outer s, or in no orbital, as between the atoms. At the Fermi level it is so large that the named shells are a poor description. Most metals' empty p shells aren't projected on, so their neighbours' counts and shares take in part of that weight."]}, "run_times": {"this_property": ["Our DFT code, r²SCAN single point with density of states (13 atoms, 8×8×8 k-mesh, 15×15×15 k-mesh for the density of states): 31 s on 16 vCPUs (AMD EPYC)."]}}